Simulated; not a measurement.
{"step": "AlClI* → AlI* + Cl*", "face": "θ-CuAl₂(001)", "about": "Part of a network of reactions for the thermal atomic layer deposition of CuAl2 on itself. The slab was cut from the crystal at rev-vdW-DF2's lattice (a = 6.044, c = 4.870 Å), and is 7.1 Å thick, with its lowest 55% of atoms held and Al outermost. In rev-vdW-DF2 it had the lowest surface energy of 29 endings of 9 low-index faces that aren't polar, each in its smallest cell, at chemical potentials midway between those of the film's equilibria with its two neighbouring solids. In rev-vdW-DF2's tests of this slab with Cl, CO and an adatom, a finer k-mesh than the energies' moved an energy of adsorption by up to 0.07 eV (5.8%), a wider cell (where the site was the same) by 0.02 eV (1.8%), and more held layers by 0.10 eV (8.0%), where the percentages are of those energies' mean size. The film is taken to be this form of the crystal, though it may grow in another, or be amorphous.", "method": "Plane-wave PAW DFT in our DFT code. rev-vdW-DF2 made the structures and vibrations, from starts that learned potentials proposed, and r²SCAN+rVV10, optB88-vdW and RPBE are single points on those structures. optB88-vdW is close kin to rev-vdW-DF2, so their agreement shows little, and RPBE has no dispersion, so it binds large fragments too weakly. A star marks what is adsorbed. Each fragment is alone in its cell on a clean face, where a film that grows is crowded and rough. Energies are electronic, with no zero-point energy unless they say so. The slab is Al64Cu24, with its lowest 48 atoms held, in a cell of 1.46 nm² by 25 Å, with a dipole correction. Its k-mesh is 3×3 for structures and 3×3 for energies, which are extrapolated from a Gaussian smearing of 0.2 eV. Each energy had a search for lower electronic states. rev-vdW-DF2's also tested for a magnet, and the other methods have spin only where it found one. Wavenumbers are with the slab held still, so by the reduced mass the stretch of a bond to one of its atoms is too low, by up to about half where that atom is much the lighter. Reactants and products are each at their lowest found, and apart, from runs that aren't among those timed here. Atoms count as bonded within 1.22 times the sum of their covalent radii plus 0.1 Å, and hollows of different stacking aren't told apart.", "search": "The learned potential PET-MAD began 18 scans and 40 guesses with the bonds half made, and refined the lowest, which it also tried at 24 other places. Another learned potential climbed from 32 copies of the lowest tops. DFT tried 4 of the lowest paths, and a lower one may exist. Moves between sites and conformers are taken to be faster than the step. One calculator jumped between all these structures, which is the likely cause of any warning on its trajectory's energy.", "known_errors": ["Against 15 barriers of small molecules on Ru, Rh, Ir and NiAl, derived from measurements (three are those of functionals that match molecular beams, one of them RPBE), the mean absolute error was 0.41 eV (46% of the mean size) in rev-vdW-DF2, 0.50 (55%) in r²SCAN+rVV10, 0.35 (39%) in optB88-vdW and 0.16 (18%) in RPBE. On average rev-vdW-DF2 put the 7 from the gas 0.56 eV (77%) too low, the 5 splittings on the surface 0.29 eV (31%) too low and the 3 recombinations 0.28 eV (22%) too high. In rev-vdW-DF2, 29 differences between them of over 0.2 eV (0.87 on average) were 58% off, and 86% had the right sign. So rev-vdW-DF2 missed our pass mark (0.2 eV and 25%, with differences under 50% off and 85% right in sign). RPBE met it. Trends between faces are barely tested. No measured case had a halogen, a precursor or a large ligand, or was on Mo or a silicide.", "In all 26 whole reactions that were checked against tabulated enthalpies (of metal halides, carbonyls and RuO₄), all four methods put the way from the gaseous precursor to the film too far uphill, by a mean 1.6 to 1.9 eV a molecule (47% to 57% of the mean size). Their spread doesn't show this error, and how it's shared among the steps is unknown.", "A random 162 steps were searched again on PET-MAD alone, about three times as hard and from another seed. In rev-vdW-DF2 its top was over 0.1 eV lower (about 14% of a typical barrier) in 24, and that much higher in 11. Only 10 of the lower ones were converged saddles that lead to the products, and those were at most 0.5 eV lower.", "As a test of the program alone, VASP made r²SCAN+rVV10 single points on the same structures for 1099 steps of smaller fragments without spin. Its barriers differed from our DFT code's by a mean 0.004 eV (0.6% of their mean size), and by at most 0.03."], "outcome": "The top is a saddle that was converged on DFT's forces, with a negative curvature along its mode. DFT relaxations from its two sides gave the structures before and after it. Those could stop at 0.05 eV/Å, so either may be a shelf and no true minimum.", "top_above_the_reactants_eV": {"rev-vdW-DF2": 0.35, "r²SCAN+rVV10": 0.49, "optB88-vdW": 0.41, "RPBE": 0.46, "range": "0.14 eV, 33% of their mean size (0.14 eV without RPBE)"}, "reaction_energy_eV": {"rev-vdW-DF2": 0.12, "r²SCAN+rVV10": 0.24, "optB88-vdW": 0.2, "RPBE": 0.15, "range": "0.12 eV, 68% of their mean size (0.12 eV without RPBE)", "signs": "agree"}, "rates": {"about": "By transition-state theory, at kT/h over the highest in free energy of the top and the two sides, with no tunnelling, diffusion or count of equivalent paths. Where two fragments meet, a constant is per site, and is to be multiplied by both coverages. The adsorbate's atoms vibrate harmonically on a rigid slab, with imaginary modes and those under 50 cm⁻¹ raised to that, which understates the entropy of what is loosely bound.", "°C": [200, 300, 400], "forward": {"rev-vdW-DF2_zero_point_change_to_the_top_eV": -0.02, "rev-vdW-DF2_prefactor_over_the_top_at_300_°C_per_s": "3.2e+12", "log10_rate_constant_per_s": {"rev-vdW-DF2": [9.0, 9.6, 10.1], "r²SCAN+rVV10": [7.5, 8.4, 9.0], "optB88-vdW": [8.3, 9.1, 9.6], "RPBE": [7.8, 8.6, 9.2], "range": [1.5, 1.2, 1.1], "range_without_RPBE": [1.5, 1.2, 1.1]}}, "backward": {"rev-vdW-DF2_zero_point_change_to_the_top_eV": -0.01, "rev-vdW-DF2_prefactor_over_the_top_at_300_°C_per_s": "2.1e+12", "log10_rate_constant_per_s": {"rev-vdW-DF2": [10.0, 10.4, 10.7], "r²SCAN+rVV10": [9.7, 10.2, 10.5], "optB88-vdW": [10.1, 10.5, 10.8], "RPBE": [9.1, 9.7, 10.1], "range": [1.0, 0.8, 0.7], "range_without_RPBE": [0.4, 0.3, 0.3]}}}, "in_rev-vdW-DF2": {"apart": {"AlClI*": "Al to 2 Al; I to 1 Al", "AlI*": "Al to 4 Al and 1 Cu; I to 1 Al", "Cl*": "Cl to 1 Al"}, "along_the_path": {"before": {"eV_against_the_top_on_the_structures_mesh": -0.2, "parting_Al1–Cl2_Å": 2.32, "bonded": "Al to 3 Al; Cl to 1 Al"}, "top": {"eV_against_the_top_on_the_structures_mesh": 0.0, "parting_Al1–Cl2_Å": 2.7, "bonded": "Al to 3 Al; Cl to 1 Al; I to 1 Al"}, "after": {"eV_against_the_top_on_the_structures_mesh": -0.15, "parting_Al1–Cl2_Å": 4.11, "bonded": "Al to 3 Al and 1 Cu; Cl to 1 Al; I to 1 Al"}}, "at_the_top": {"bonds_to_the_slab_Å": {"Al1–Al(s)": [2.57, 2.59, 3.13], "Cl2–Al(s)": [2.29], "I3–Al(s)": [2.86]}, "own_bonds_Å": {"Al1–Cl2": 2.7, "Al1–I3": 2.85}, "bader_charge_e": -1.03, "bader_charges_e": {"Al1": 0.52, "Cl2": -0.86, "I3": -0.69}, "work_function_eV": {"clean": 4.06, "with_it": 4.37}, "largest_move_of_a_slab_atom_Å": 0.33, "wavenumbers_cm-1": "25i 29 48 63 67 112 214 235 245", "structure_Å": "Al1 0.00 0.00 1.87; Cl2 -0.67 -2.53 2.54; I3 1.57 2.10 2.97; Al(s) -1.76 0.63 0.10; Al(s) -0.56 -2.62 0.25; Al(s) 1.51 -0.73 -0.10; Al(s) 2.41 2.45 0.27"}}, "run_times": ["a search for a fragment's poses with the learned potential PET-MAD (91 atoms): 579 s on 16 vCPUs (AMD EPYC).", "a search for a step's saddles with the learned potential PET-MAD (91 atoms): 587 s on 16 vCPUs (AMD EPYC).", "rev-vdW-DF2 search for a saddle and its ends in our DFT code, with the learned potential PET-MAD choosing the steps, 2 runs (91 atoms): 623 to 2,114 s each on 16 vCPUs (AMD EPYC).", "rev-vdW-DF2 relaxation of a slab in our DFT code (88 atoms): 45 s on 16 vCPUs (AMD EPYC).", "rev-vdW-DF2 single point on a slab in our DFT code, with a search for lower electronic states, 3 runs (88 to 91 atoms): 29 to 333 s each on 16 vCPUs (AMD EPYC).", "r²SCAN+rVV10 single point on a slab in our DFT code, with a search for lower electronic states, 2 runs (88 to 91 atoms): 112 to 148 s each on 16 vCPUs (AMD EPYC).", "optB88-vdW single point on a slab in our DFT code, with a search for lower electronic states, 2 runs (88 to 91 atoms): 32 to 61 s each on 16 vCPUs (AMD EPYC).", "RPBE single point on a slab in our DFT code, with a search for lower electronic states, 2 runs (88 to 91 atoms): 34 to 40 s each on 16 vCPUs (AMD EPYC).", "searches for saddles and their ends with a learned potential, and not DFT (91 atoms): 5 s on one shared H100.", "rev-vdW-DF2 force constants of an adsorbate by finite differences in our DFT code (91 atoms): 301 s on 16 vCPUs (AMD EPYC)."]}